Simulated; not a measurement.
{"formula": "Zr2FeAg", "space_group": "P4/mmm", "property": "electric field gradients and quadrupole couplings", "method": {"name": "r²SCAN", "program": "dft", "known_error": "In our tests on 74 crystals, none a known magnet or with a U, 83 quadrupole couplings lay typically 10% from the measured ones, but small ones can be far off, and in four salts with nearly degenerate d orbitals Fe's Mössbauer splittings were mostly 1.6 to 3 times too large."}, "notes": ["The gradients are for atoms at rest. Vzz is the tensor's principal value of largest size. A coupling is the size of eQVzz/h, for the isotope's tabulated quadrupole moment Q (Stone, IAEA, INDC(NDS)-0833, 2021).", "The gradients are those of the magnetic state, whose order, uneven filling of the orbitals or slight distortion can give a site a gradient or an asymmetry that the structure's symmetry forbids. Where it makes a site's atoms differ, the largest is given. An NQR line leaves out the hyperfine field of that order, which would split it.", "The remaining notes are on the crystal's structure and ground state.", "r²SCAN puts the magnetic metals Cr, Fe and Co too low in energy beside many of their compounds, so one that has been made can seem unstable, most of all where that element is among its competing phases.", "r²SCAN can give a metal moments that are too large, or that the real one lacks, and can choose the wrong order."], "caution": "Some of these results are doubtful; see the notes after them.", "structure": {"cell": {"a": 3.236, "c": 7.049}, "sites": [["Zr", "2g", 0, 0, 0.2208], ["Fe", "1c", 0.5, 0.5, 0], ["Ag", "1d", 0.5, 0.5, 0.5]], "relaxed_in": "r²SCAN", "starting_structure": "a calculated one from the Alexandria database"}, "values": {"sites": {"Zr": {"Vzz_1e21_V_per_m2": 0.31, "asymmetry": 0.0, "Vzz_axis": "along c", "isotope": "91Zr", "quadrupole_coupling_size_MHz": 1.31, "highest_NQR_line_MHz": 0.394}, "Fe": {"Vzz_1e21_V_per_m2": 1.14, "asymmetry": 0.0}, "Ag": {"Vzz_1e21_V_per_m2": -3.94, "asymmetry": 0.0}}}, "ground_state": {"method": "r²SCAN", "program": "dft", "energy_above_hull_meV_per_atom": 95, "magnetic_order": "antiferromagnetic"}, "notes_on_the_results": {"notes": ["At Fe and Ag, a coarser mesh of k-points may change the gradient by up to a quarter, or by 0.04 × 10²¹ V/m² where it is small."]}, "run_times": {"this_property": ["r²SCAN single point with electric field gradients, 2 runs (8 atoms, spin-polarised): 25 s (1,200 k-points) and 42 s (2,592 k-points) on 16 vCPUs (AMD EPYC)."]}}